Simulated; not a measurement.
{"formula": "LaMg2", "space_group": "P6/mmm", "property": "plasma frequency and Fermi velocity", "method": {"name": "r²SCAN", "program": "The DFT code and BoltzTraP2 26.3.1", "known_error": "In our tests on 28 metals, its plasma frequencies missed the measured ones by 13% in the median and were mostly too high, most of all in the magnets Fe and FeSn, at 1.7 and 2.6 times the measured."}, "notes": ["BoltzTraP2 interpolated the bands from 462 irreducible k-points. The sums over the Fermi surface are at 300 K, without spin–orbit coupling. The plasma frequency is Drude's, unscreened. All electrons are taken to have one mean free path λ, which isn't calculated. Correlations that make electrons heavier are left out."], "structure": {"cell": {"a": 5.388, "c": 3.395}, "sites": [["La", "1a", 0, 0, 0], ["Mg", "2d", "1/3", "2/3", 0.5]], "relaxed_in": "r²SCAN", "starting_structure": "a calculated one from the Alexandria database"}, "values": {"plasma_frequency_eV": 3.74, "rms_fermi_velocity_1e5_m_per_s": 4.36, "resistivity_times_mean_free_path_1e-16_ohm_m2": 16.2, "lowest_plasma_frequency_eV": 2.94, "highest_plasma_frequency_eV": 4.97, "resistivity_times_mean_free_path_along_best_axis_1e-16_ohm_m2": 9.78, "resistivity_times_mean_free_path_along_worst_axis_1e-16_ohm_m2": 24.1}, "ground_state": {"method": "r²SCAN", "program": "dft", "energy_above_hull_meV_per_atom": 32, "magnetic_order": "none"}, "notes_on_the_results": {"notes": ["The plasma frequency is 2.94 eV in the ab plane and 4.97 along c, with a root mean square of 3.74. On their own k-mesh, these sums have 0.80 states per eV and atom at the Fermi level.", "The resistivity times λ is 24.1 × 10⁻¹⁶ Ω m² in the ab plane and 9.78 along c, with a harmonic mean of 16.2.", "The remaining notes are on the crystal's structure and ground state.", "The crystal lies 32 meV per atom above another structure of this formula, a measured one (COD 2206344) in space group Fd-3m."]}, "run_times": {"this_property": ["r²SCAN single point with band energies, 5 runs (3 atoms, 768 k-points): from 11 s (bands at 96 k-points) to 21 s (bands at 320 k-points) on 4 vCPUs (Intel Xeon), summing to 77 s.", "BoltzTraP2, band interpolation and Boltzmann transport, 3 runs (3 atoms, 5 bands): from 6 s (190 irreducible k-points) to 8 s (462 irreducible k-points) on 4 vCPUs (AMD EPYC), summing to 22 s.", "Together these used 6.6 vCPU-minutes."]}}